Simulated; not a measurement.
{"formula": "ZnTe", "space_group": "P4_2/mnm", "property": "band gap", "method": {"name": "HSE06, without phonons or spin–orbit coupling, but for the values that name the coupling", "program": "dft", "known_error": "In our tests on 150 semiconductors to which it gave 1 to 4 eV, HSE06 missed the measured gap by 0.3 eV on average, and was up to about 1 eV too narrow in ionic ones."}, "notes": ["The change that spin–orbit coupling makes to the gap is from HSE06 made self-consistent with it.", "In our tests on 16 gaps under 4 eV, HSE06 with the coupling was 0.2 eV narrower than measured on average, and it can be 1 eV narrower in an ionic crystal."], "structure": {"cell": {"a": 7.39, "c": 4.333}, "sites": [["Zn", "4f", 0.1718, 0.1718, 0], ["Te", "4g", 0.1888, 0.8112, 0]], "relaxed_in": "r²SCAN+rVV10", "starting_structure": "a calculated one from the Alexandria database"}, "values": {"band_gap_eV": 2.41, "gap_type": "direct", "valence_top_at": "Γ", "conduction_bottom_at": "Γ", "least_direct_gap_eV": 2.41, "band_gap_with_spin_orbit_eV": 2.1, "least_direct_gap_with_spin_orbit_eV": 2.1}, "measured": ["Measured on ZnTe (F-43m): band gap 2.26 eV.", "Measured on ZnTe (F-43m): band gap 2.39 eV (2 K).", "Measured on ZnTe (cubic, F-43m): band gap 2.26 eV (300 K).", "Measured on ZnTe (F-43m): band gap 2.3 eV (bulk).", "Measured on ZnTe (zinc blende, F-43m): band gap 2.25 eV.", "Measured on ZnTe (F-43m): band gap 2.28 eV (298 K)."], "ground_state": {"method": "r²SCAN+rVV10", "program": "dft", "energy_above_hull_meV_per_atom": 67, "band_gap_eV": 1.95, "band_gap_with_spin_orbit_eV": 1.68, "magnetic_order": "none"}, "notes_on_the_results": {"notes": ["The remaining notes are on the crystal's structure and ground state.", "The crystal lies 67 meV per atom above another structure of this formula, a measured one (COD 1540181) in space group F-43m."]}, "run_times": {"this_property": ["HSE06 single point with band energies (8 atoms, 54 k-points, bands at 1 k-point): 14 s on 16 vCPUs (AMD EPYC).", "HSE06 single point (8 atoms, 16 k-points): 10 s on 16 vCPUs (AMD EPYC).", "HSE06+SOC single point (8 atoms, 16 k-points): 37 s on 16 vCPUs (AMD EPYC).", "Together these used 16 vCPU-minutes."]}}